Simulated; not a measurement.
{"reaction": "Sn(nPr)Cl3 → SnCl3 + nPr", "what": "Loss of nPr from trichloro(propyl)tin as a radical, in the gas", "ligands": {"nPr": "propyl"}, "about": "Each species is calculated as one uncharged molecule in vacuum, in its lowest form found, whatever its form in a real solid, liquid or vapour. Molecules are chosen to fill series, and some have never been made.", "series": ["Loss of nPr from M(nPr)Cl3 as a radical, in the gas", "Loss of X from SnCl3X as a radical, in the gas", "Loss of nPr from Sn(nPr)Z3 as a radical, in the gas"], "method": {"program": "Our DFT code, in Gaussian basis sets, with all electrons and scalar relativity (X2C).", "structures": "Shapes, conformers and spins were searched with the learned potential OrbMol-v2. The lowest few of each spin were then relaxed in PBE0-D3(BJ), which also gave the harmonic vibrations. That used x2c-TZVPPall on C and H, and the energies' basis on other atoms.", "energies": "Single points on those structures, each with a search for lower electronic states, in x2c-TZVPPall (quadruple zeta from K on) with added diffuse functions, and with no counterpoise correction. Open shells are unrestricted, and so is a singlet where that lowers it. Each species has the spin that is lowest in ωB97M-V, which is the main method. ωB97M(2) is a double hybrid.", "CCSD(T)": "On restricted Hartree–Fock orbitals, in x2c-TZVPPall, plus MP2's change on going to x2c-QZVPPall with added diffuse functions. Hf to Hg instead have cc-pwCVTZ-PP and cc-pwCVQZ-PP, with core potentials. The valence is correlated, with any shells just under it, and the rest is frozen. It isn't extrapolated to a complete basis.", "ωB97M-V in PySCF": "A repeat in a second code, PySCF, on the same structures, in def2-TZVPPD, which has core potentials beyond Kr and otherwise no relativity.", "thermal_terms": "An ideal gas at 1 bar, of rigid rotors with PBE0-D3(BJ)'s unscaled harmonic vibrations. The entropy of modes under about 100 cm⁻¹ is damped by Grimme's formula. Only one conformer counts, so entropies and free energies of floppy molecules are rough. All the methods share these terms, and the spin–orbit shift.", "charges_and_bond_orders": "Intrinsic charges and spin populations come from our DFT code's own form of intrinsic atomic orbitals, and bond orders are Wiberg–Mayer indices in similar orbitals.", "spin_orbit_coupling": "Its shift is that of self-consistent two-component PBE0, in a triple-zeta basis with spin–orbit core potentials on heavy atoms. A light degenerate radical has its first-order lowering instead, and a free F, Cl or Br atom has its hydride's shift plus that lowering (an atom's from our DFT code's built-in PBE atom)."}, "check_against_measurements": "On 36 measured main-group bond enthalpies (nearly all to H, halogens or alkyls, and none of them to Ga or In), ωB97M-V is off by a mean of 10 kJ/mol (3.1%), and passes the marks that were set beforehand. Its changes between like molecules are 18% off, and 40 of the 40 clear ones have the right sign. The other methods' mean errors are PBE0-D3(BJ) 4.7% on 39, r²SCAN-D4 5.4% on 39, ωB97M(2) 3.3%, CCSD(T) 3.3% on 38. Cases that the two ωB97M functionals were probably fitted to don't count for those.", "check_of_the_search": "Of 139 random reactions that were searched again, with 2.5 times the effort and other random starts, 0 of 263 species and 2 of 32 saddles came out over 4 kJ/mol lower. The largest fall in a barrier was 41 kJ/mol (13%). The reaction enthalpies moved by a mean of 0.1 kJ/mol (0.04%). That leaves out 1 whose repeat hadn't ended.", "products_less_reactants": {"enthalpy_at_298_K_kJ_per_mol": {"ωB97M-V": 277.6, "PBE0-D3(BJ)": 265.3, "r²SCAN-D4": 246.2, "ωB97M(2)": 286.5, "CCSD(T)": 284.5, "ωB97M-V in PySCF": 277.1}, "agreement": "The 6 values agree on its sign. They span 40 kJ/mol, or 15% of ωB97M-V's.", "its_parts_kJ_per_mol": {"ωB97M-V electronic energy": 291.2, "spin–orbit shift": 0.0, "PBE0-D3(BJ) zero-point energy": -16.0, "heating to 298 K": 2.5}, "PBE0-D3(BJ)_entropy_at_298_K_J_per_mol_K": 187, "ωB97M-V_Gibbs_energy_at_1_bar_kJ_per_mol": {"298 K": 222, "500 K": 182, "700 K": 142}, "D3(BJ)_dispersion's_part_of_PBE0's_value_kJ_per_mol": 15.6}, "the_broken_bond_in_PBE0-D3(BJ)": {"ligand": "nPr", "distances_Å": {"Sn–C": 2.136}, "bond_order": 0.84, "relaxed_force_constant_N_per_m": 203, "ligand's_intrinsic_charge_e": -0.14, "ligand's_Bader_charge_e": -0.19, "electronic_energy_to_part_the_unrelaxed_fragments_kJ_per_mol": 303, "their_relaxation_afterwards_kJ_per_mol": {"the rest": -1, "the ligand": -25}}, "ceilings_on_the_rate": {"method": "A rough ceiling, as no path was searched: the equilibrium constant, times the rate at which the two products would rejoin if every collision of hard spheres 5 Å across did so, and at most kT/h. A barrier to rejoining, a change of spin or the need to line up makes the real rate lower, perhaps by powers of ten. It's the forward rate alone, in the high-pressure limit, so a small molecule at a reactor's pressure can be far slower, and a surface far faster. The rates aren't checked against measurements, and an error of 10 kJ/mol changes one 8-fold at 300 °C. The methods share their entropies, whose error can be tenfold too, and isn't in the spread.", "200 °C": {"log10_of_the_rate_per_s": {"ωB97M-V": -10.9, "PBE0-D3(BJ)": -9.5, "r²SCAN-D4": -7.4, "ωB97M(2)": -11.9, "CCSD(T)": -11.6}, "spread_across_methods_in_powers_of_ten": 4.4, "in_ωB97M-V": {"set_by": "the products' parting", "ΔH_kJ_per_mol": 277, "log10_of_the_prefactor_of_exp(−ΔH/RT)_per_s": 19.7}}, "300 °C": {"log10_of_the_rate_per_s": {"ωB97M-V": -5.5, "PBE0-D3(BJ)": -4.4, "r²SCAN-D4": -2.6, "ωB97M(2)": -6.3, "CCSD(T)": -6.1}, "spread_across_methods_in_powers_of_ten": 3.7, "in_ωB97M-V": {"set_by": "the products' parting", "ΔH_kJ_per_mol": 276, "log10_of_the_prefactor_of_exp(−ΔH/RT)_per_s": 19.7}}, "400 °C": {"log10_of_the_rate_per_s": {"ωB97M-V": -1.7, "PBE0-D3(BJ)": -0.8, "r²SCAN-D4": 0.7, "ωB97M(2)": -2.4, "CCSD(T)": -2.3}, "spread_across_methods_in_powers_of_ten": 3.1, "in_ωB97M-V": {"set_by": "the products' parting", "ΔH_kJ_per_mol": 275, "log10_of_the_prefactor_of_exp(−ΔH/RT)_per_s": 19.6}}}, "species": [{"species": "Sn(nPr)Cl3", "name": "trichloro(propyl)tin", "formula": "C3H7Cl3Sn", "spin": "singlet", "starts_relaxed": {"by the learned potential": 24, "by DFT, until clearly higher": 3}, "in_PBE0-D3(BJ)": {"bonds_to_the_centre": [{"ligand": "nPr", "count": 1, "distances_Å": {"Sn–C": 2.136}, "bond_order": 0.84, "relaxed_force_constant_N_per_m": 203, "ligand's_intrinsic_charge_e": -0.14}, {"ligand": "Cl", "count": 3, "distances_Å": {"Sn–Cl": 2.319}, "bond_order": 0.82, "relaxed_force_constant_N_per_m": 223, "ligand's_intrinsic_charge_e": -0.37}], "angles_degrees": {"C–Sn–Cl": [111, 112, 114], "Cl–Sn–Cl": [106]}, "centre's_charge_e": {"intrinsic": 1.25, "Bader": 1.89}, "dipole_moment_D": 4.06, "highest_filled_level_eV": -8.64, "orbital_gap_eV": 6.7, "zero_point_energy_kJ_per_mol": 255.9, "entropy_at_298_K_J_per_mol_K": 448, "strongest_harmonic_infrared_bands_[cm⁻¹,km/mol]": [[379, 133], [731, 22], [3043, 28], [3112, 31], [3134, 23]], "atoms_Å": "Sn 0.000 0.000 0.000; C 2.324 0.266 -2.538; C 2.831 0.366 -1.111; C 2.069 -0.514 -0.135; H 2.938 0.860 -3.215; H 1.298 0.636 -2.628; H 2.334 -0.767 -2.891; H 2.796 1.407 -0.777; H 3.884 0.070 -1.074; H 2.446 -0.440 0.886; H 2.085 -1.566 -0.430; Cl -0.328 2.273 -0.318; Cl -0.890 -0.505 2.078; Cl -1.349 -1.074 -1.547"}}, {"species": "SnCl3", "name": "tin trichloride", "formula": "Cl3Sn", "spin": "doublet", "⟨S²⟩_in_ωB97M-V": 0.755, "starts_relaxed": {"by the learned potential": 16, "by DFT, until clearly higher": 3}, "in_PBE0-D3(BJ)": {"bonds_to_the_centre": [{"ligand": "Cl", "count": 3, "distances_Å": {"Sn–Cl": 2.331}, "bond_order": 0.89, "relaxed_force_constant_N_per_m": 207, "ligand's_intrinsic_charge_e": -0.33}], "angles_degrees": {"Cl–Sn–Cl": [108]}, "centre's_charge_e": {"intrinsic": 1.0, "Bader": 1.58}, "centre's_intrinsic_spin_population": 0.59, "dipole_moment_D": 1.97, "highest_filled_level_eV": -7.72, "orbital_gap_eV": 2.65, "zero_point_energy_kJ_per_mol": 8.3, "entropy_at_298_K_J_per_mol_K": 348, "strongest_harmonic_infrared_bands_[cm⁻¹,km/mol]": [[118, 6], [345, 10], [366, 146]], "atoms_Å": "Sn 0.000 0.000 0.000; Cl -1.473 1.237 1.317; Cl 0.089 1.012 -2.099; Cl 2.119 0.175 0.958"}}, {"species": "nPr", "name": "propyl radical", "formula": "C3H7", "smiles": "[CH2]CC", "spin": "doublet", "⟨S²⟩_in_ωB97M-V": 0.753}], "run_times": ["search over shapes, conformers and spins, with the learned potential OrbMol-v2, 3 runs (4 to 14 atoms): 22 to 99 s each on 4 vCPUs (AMD EPYC).", "PBE0-D3(BJ) relaxations and vibrations, in our DFT code (14 atoms): 279 s on 8 vCPUs (AMD EPYC).", "single points in four functionals, with PBE0's charges and bond orders, in our DFT code (14 atoms): 134 s on 8 vCPUs (AMD EPYC).", "PBE0-D3(BJ) relaxations and vibrations, in our DFT code, 2 runs (4 to 10 atoms): 15 to 277 s each on 4 vCPUs (AMD EPYC).", "single points in four functionals, with PBE0's charges and bond orders, in our DFT code, 2 runs (4 to 10 atoms): 35 to 46 s each on 4 vCPUs (AMD EPYC).", "PBE0 single points without and with spin–orbit coupling, in our DFT code, 3 runs (4 to 14 atoms): 13 to 43 s each on 4 vCPUs (AMD EPYC).", "CCSD(T) in a triple-zeta basis, and MP2 in a quadruple-zeta one, in our DFT code (14 atoms): 230 s on 16 vCPUs (AMD EPYC).", "CCSD(T) in a triple-zeta basis, and MP2 in a quadruple-zeta one, in our DFT code, 2 runs (4 to 10 atoms): 22 to 57 s each on 8 vCPUs (AMD EPYC).", "PBE0-D3(BJ) single points of the two unrelaxed fragments, in our DFT code (4 atoms): 8 s on 4 vCPUs (AMD EPYC)."]}